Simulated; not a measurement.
{"formula": "Y3RhIr2", "space_group": "Cmmm", "property": "magnetic moments under pressure", "method": {"name": "r²SCAN, from cells of slightly less and more volume with the shape and atoms relaxed, at 0 K", "program": "dft", "known_error": "In our tests of r²SCAN on three strongly magnetic metals, the net moment's fall with pressure was within 12% of the measured one in two of them, but three times too small in YFe₂, and in 29 crystals whose d ln m/d ln V was 1 or more, another meta-GGA found no magnetic order in half, and typically differed by a factor of two in the rest."}, "notes": ["The values leave out spin–orbit coupling."], "caution": "Some of these results are doubtful; see the notes after them.", "values": {"log_moment_slope_with_log_volume": null, "hydrostatic_bulk_modulus_GPa": null}, "structure": {"cell": {"a": 4.821, "b": 14.467, "c": 3.431}, "sites": [["Y", "2a", 0, 0, 0], ["Y", "4i", 0, 0.3327, 0], ["Rh", "2c", 0.5, 0, 0.5], ["Ir", "4j", 0, 0.1659, 0.5]], "relaxed_in": "r²SCAN", "starting_structure": "a calculated one from the Alexandria database"}, "ground_state": {"method": "r²SCAN", "program": "dft", "energy_above_hull_meV_per_atom": 8, "magnetic_order": "antiferromagnetic", "kind_of_order_is_decided_in_this_method": false}, "notes_on_the_results": {"notes": ["Under pressure the cell's shape doesn't follow smoothly, so the numbers that follow may be far off, and don't count as results. With 2% less and more volume (steps of 0.02 in ln V), and the shape and atoms relaxed, in the same magnetic order, the pressure changes by +2.72 and −2.50 GPa, which is a bulk modulus of 131 GPa. Each 1% of volume changes a by 0.35%, b by 0.35% and c by 0.29%. The integral of the spin density's size, which is 0.09 μB per atom, changes by −20.30% when squeezed and by +18.10% when stretched, so d ln m/d ln V is 9.60.", "The remaining notes are on the crystal's structure and ground state.", "The magnetic order is undecided, since the lowest states are too close to rank with confidence. Only some starts reach its moments, and DFT often gives such a metal moments that the real one lacks, so this one's may not be real.", "In its magnetic order, a distortion strains the crystal by up to 0.3%, which is averaged out in the structure that is given."]}, "run_times": {"this_property": ["r²SCAN relaxation in a fixed cell, 9 runs (12 atoms, 360 k-points, spin-polarised): from 42 s to 1.8 min (both of those: 2 steps) on 16 vCPUs, summing to 11 min."]}}